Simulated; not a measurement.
{"formula": "Ti3AlC", "space_group": "Pm-3m", "property": "lattice thermal conductivity", "of": {"temperature_K": 300}, "method": {"name": "harmonic phonons by finite displacements in r²SCAN", "program": "Our DFT code for the forces and phonopy 4.13 for the interpolation, with our own scripts for the force constants and sums", "known_error": "In our tests of r²SCAN, 11 of 136 crystals with a measured structure had an imaginary mode, and in 7 crystals whose lowest mode was at 20i to 73i cm⁻¹, VASP's lay within 9 cm⁻¹ of it."}, "notes": ["The electrons are smeared by 0.15 eV, which weakens any anomaly that comes from the Fermi surface.", "In a metal an imaginary mode can depend on the functional: in our test on a compound without moments, one of about 70i cm⁻¹ in r²SCAN was a real 75 in PBEsol.", "The k-points can move a metal's low modes far: in our tests a denser mesh raised one by half in one metal, and made a large imaginary one real in another."], "caution": "Some of these results are doubtful; see the notes after them.", "structure": {"cell": {"a": 4.167}, "sites": [["Ti", "3c", 0, 0.5, 0.5], ["Al", "1a", 0, 0, 0], ["C", "1b", 0.5, 0.5, 0.5]], "relaxed_in": "r²SCAN", "starting_structure": "a calculated one from the Materials Project"}, "values": {"conductivity_W_per_m_K": null}, "ground_state": {"method": "r²SCAN", "program": "our DFT code", "energy_above_hull_meV_per_atom": 0, "magnetic_order": "none"}, "notes_on_the_results": {"notes": ["No conductivity was calculated, since the Boltzmann equation needs every phonon to be real.", "There are imaginary modes at 1 of the 6 wavevectors that were calculated. The lowest calculated mode is 35i cm⁻¹ at M. It has 100% of its kinetic energy on Ti. Ti moves furthest. So the crystal, as calculated, would distort at 0 K, unless zero-point motion prevents it. Heat can make such a structure stable, which harmonic phonons can't show."]}, "run_times": {"this_property": ["Our DFT code, r²SCAN single point, 2 runs (5 atoms): 4 s (3,456 k-points) and 5 s (12×12×12 k-mesh) on 4 vCPUs (AMD EPYC).", "Our DFT code, r²SCAN single point, 17 runs: from 10 s (5 atoms, 12×12×12 k-mesh) to 1.9 min (20 atoms, 432 k-points) on 16 vCPUs, summing to 13 min.", "phonopy, phonon spectrum and thermal properties from given force constants (5 atoms): 2 s on 4 vCPUs (Intel Xeon).", "phonopy, phonon density of states from given force constants (5 atoms): 1 s on 4 vCPUs (Intel Xeon).", "Together these used 3.6 vCPU-hours."]}}